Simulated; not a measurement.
{"formula": "Na2Pd(SeO3)2", "space_group": "C2/m", "property": "Bader charges", "method": {"name": "r²SCAN, with Bader's analysis of the density", "program": "our DFT code", "known_error": "In our tests on over 100 crystals, our DFT code's and VASP's mean charges of an element differed by 0.01 e in the median, and by about 0.3 e at most, in perchlorates, where our DFT code's match a calculation with all the electrons."}, "notes": ["Sites are numbered by element in the order of the structure's list, and are given only where an element's atoms differ by 0.05 e or more.", "A Bader charge is not an oxidation state: in a salt it's usually smaller, and in an alloy it also counts how the atoms share the space.", "Our own script averages the atoms' charges, and gives any maximum of the density on a bond between two like atoms of a non-metal or metalloid to those atoms.", "The remaining notes are on the crystal's structure and ground state.", "In our tests on compounds of Rh, Ir, Pd, Pt or Au with oxygen or a halogen, the gap in r²SCAN was typically 30 to 50% narrower than HSE06's, which may itself be too wide."], "values": {"mean_charges_e": {"Na": 0.89, "Pd": 0.95, "Se": 2.01, "O": -1.13}, "charges_of_unlike_sites_e": {"O1": -1.17, "O2": -1.1}, "mean_basin_volumes_Å3": {"Na": 8.6, "Pd": 21.3, "Se": 17.3, "O": 15.6}}, "structure": {"cell": {"a": 11.26, "b": 5.368, "c": 6.732, "beta": 121.18}, "sites": [["Na", "4i", 0.3539, 0, 0.214], ["Pd", "2a", 0, 0, 0], ["Se", "4i", 0.3003, 0, 0.7011], ["O", "4i", 0.41, 0, 0.6076], ["O", "8j", 0.1539, 0.2544, 0.1049]], "relaxed_in": "r²SCAN", "starting_structure": "a calculated one from the Alexandria database"}, "ground_state": {"method": "r²SCAN", "program": "our DFT code", "energy_above_hull_meV_per_atom": 4, "magnetic_order": "none"}, "notes_on_the_results": {"notes": ["The basins leave out 4% of the cell, where the density is under 0.001 electrons per bohr³."]}, "run_times": {"this_property": ["Our DFT code, r²SCAN single point with Bader charges (11 atoms, 240 k-points): 23 s on 4 vCPUs (Intel Xeon)."]}}